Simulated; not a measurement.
{"property": "binding energies and charge levels of a defect pair", "host": "rhombohedral LaAlO₃", "formula": "LaAlO3", "space_group": "R-3c", "defect": "Si on a site of Al next to Si on a site of Al", "symbol": "Si_Al–Si_Al", "method": "The defects' values and the gaps are calculated by DFT, and not measured. The main ones are the hybrid HSE06's, with PBE0's and r²SCAN's beside them where those were obtained. The program is the DFT code, a plane-wave PAW code, at 420 eV, with one mean-value k-point in each supercell. In every functional the cell is held at r²SCAN's lattice, and the host's sites and the distances between them are r²SCAN's. At each charge r²SCAN relaxed many starts in the small cell (sites, bonds made or broken, spins and random moves), and the best of those in the main cell. HSE06 then relaxed the best few at the charges that might be stable, with further starts where a carrier might settle on one atom. PBE0, whose gap is wider, relaxed HSE06's lowest states again. Charged cells have Kumagai and Oba's correction (Phys. Rev. B 89, 195205), by our own code, with the static permittivity. Band edges are the perfect crystal's in the same functional, a hybrid's from a coarse mesh plus r²SCAN's change to a fine one, and they aren't shifted to the measured gap. As a check of the size, r²SCAN's lowest structures were relaxed again in the large cell. There is no spin–orbit coupling, dispersion term or vibrational energy. Each run's spin is collinear and fixed. Open shells with no net spin were tried only on dangling bonds in a covalent crystal, or where some moments had turned over by themselves. Holes on separate anions were mostly tried only with parallel spins, so their net spin is undecided.", "known_error": "Against 60 measured levels of pairs, most of them in Si and none a deep one in an oxide, this method's HSE06 missed by 0.09 eV on average and by at most 0.42, so close levels or spins may be in the wrong order, and 14 of the 60 came out metastable or at or beyond a band's edge. Against 18 measured binding energies HSE06 missed by 0.21 eV on average and by at most 0.74, nearly always binding too strongly. Other functionals' values weren't checked against measurements. Levels in wide-gap oxides and nitrides are probably less sure, since they move with the share of exact exchange. The large cell moved about 95% of r²SCAN's levels and bindings by 0.09 eV or less, though it tends to move a layered host's further. Searching 61 defects again, with three times the random moves, found a lower state in HSE06 for 5 of them, by 0.2 to 0.5 eV, and at 7 of 183 stable charges.", "definitions": "The two parts are nearest neighbours of their kinds of site, and an interstitial lies beside its partner or on an atom beside it. A binding energy is the separate parts' energy less the pair's, so it's positive where they attract. At a fixed charge the parts share it in the cheapest way that their counted states allow, which may leave a hole (h⁺) or an electron (e⁻) to the crystal. At a given Fermi level each has its own stable charge, and electrons come and go at that level. A neutral defect is the lowest of its neutral state and its charged ones with their carriers given to the crystal, at the band's edge or self-trapped. Each charge has the lowest sites, shape and spin that were found for it, so a level may join states on unlike sites. Levels are thermodynamic. Stable charges, structures and unlabelled values are HSE06's. A level at or just beyond an edge is of a localised state, and may lie inside the real gap, above all where HSE06's is too narrow. Another functional's values are for the same charges, from its own valence band, and may lie outside its own gap. They're left out where no such state was obtained in it, or its lowest isn't counted. A state isn't counted if a carrier has over 30% of its weight spread on the far half of the atoms, so shallow, hydrogen-like levels are missing, and such a donor or acceptor shows as charged across the gap. Nor is one in which the host breaks down at an extreme charge, by joining its anions with more holes than the parts bring or by further atoms leaving their sites, though most that have a milder charge's shape do count, as do most pairs with v_O at +2. Such states weren't searched in full. A state's energy is its cell's less the perfect cell's, with its electrons exchanged at the valence band's top and no reservoir for its atoms. Its nearest atoms are in Å from its middle. An atom's moment is the spin in its share of the cell, which can be a neighbour's dangling bond's. A small v is a vacancy.", "notes_with_values_in_HSE06_unless_they_name_another_method": [], "band_gap_eV": {"HSE06": 5.33, "PBE0": 6.08, "r2SCAN": 4.4}, "binding_energies": {"at_fixed_charge": [{"reaction": "Si_Al(+1) + Si_Al(+1) → Si_Al–Si_Al(+2)", "binding_eV": {"HSE06": -0.23, "PBE0": -0.23, "r2SCAN": -0.22, "r2SCAN_in_the_large_cell": -0.24}}], "by_fermi_level_in_HSE06": [{"fermi_level": "the valence band's top", "reaction": "Si_Al(+1) + Si_Al(+1) → Si_Al–Si_Al(+2)", "binding_eV": {"HSE06": -0.23}}, {"fermi_level": "mid-gap", "reaction": "Si_Al(+1) + Si_Al(+1) → Si_Al–Si_Al(+2)", "binding_eV": {"HSE06": -0.23}}, {"fermi_level": "the conduction band's bottom", "reaction": "Si_Al(+1) + Si_Al(+1) → Si_Al–Si_Al(+2)", "binding_eV": {"HSE06": -0.23}}], "between_neutral_defects_in_HSE06": {"binding_eV": {"HSE06": -0.23}, "with_their_carriers_in_the_crystal": ["Si_Al–Si_Al(+2)", "Si_Al(+1)"]}, "further_apart_in_r2SCAN": {"charge": 2, "about": "Some pairings beyond nearest neighbours, on the nearest pair's kinds of site, each relaxed once at its spin, with no search. A negative energy means that it's bound more strongly.", "pairings": [{"sites_apart_Å": 5.36, "energy_above_the_nearest_pair_eV": {"r2SCAN": -0.13}}, {"sites_apart_Å": 5.37, "energy_above_the_nearest_pair_eV": {"r2SCAN": -0.13}}]}}, "stable_charges_in_HSE06": [2], "charge_transition_levels": [], "parts_alone": {"Si_Al": {"stable_charges_in_HSE06": [1], "charge_transition_levels": []}}, "states": [{"method": "HSE06", "charge": 2, "stable_for_fermi_levels_eV": [0.0, 5.33], "net_spin_μB": 0, "structure": "One Si lies on a 6-fold site of Al, with 6 O at 1.79 to 1.92 Å. One Si lies on a 6-fold site of Al, with 6 O at 1.79 to 1.92 Å. Those two atoms are 3.83 Å apart.", "energy_eV": {"HSE06": -200.469}, "of_which_Kumagai_Oba_correction_eV": 0.277, "nearest_atoms": ["Si 0.00 -1.56 -1.10", "Si 0.00 1.56 1.10", "O 1.34 -2.12 -0.04", "O 1.18 -0.67 -2.12", "O 0.16 -3.03 -2.12", "O 1.18 0.66 2.11", "O 1.34 2.13 0.05", "O -1.35 -0.95 -2.11", "O -1.19 2.41 0.05", "O 0.16 3.02 2.14", "O -1.19 -2.40 -0.04", "O -1.35 0.94 2.11", "O -0.18 0.01 -0.01", "La -0.01 -1.55 -4.40", "La -0.01 1.55 4.40", "La -0.01 -4.67 0.01", "La -0.01 4.67 -0.01", "La 2.70 -3.11 -2.20", "La 2.70 3.11 2.20", "La -2.71 -3.11 -2.19", "La -0.01 1.56 -2.20", "La -2.71 3.11 2.19", "La -0.01 -1.56 2.20", "La 2.70 0.00 0.00", "La -2.71 0.00 0.00"]}], "search": {"charges_tried": [0, 1, 2], "r2SCAN_relaxations_in_the_small_cell": 113, "r2SCAN_relaxations_in_the_main_cell": 3, "HSE06_relaxations": 1}, "host_crystal": {"lattice": "relaxed in r²SCAN", "primitive_cell_Å": ["-2.6840 1.5496 4.3700", "-2.6840 -1.5496 -4.3700", "0.0000 -3.0992 4.3700"], "atoms_Å": ["La -2.6840 -1.5496 -1.0925", "La -2.6840 -1.5496 5.4625", "Al 0.0000 0.0000 0.0000", "Al -2.6840 -1.5496 2.1850", "O -2.8458 0.0000 3.2775", "O -2.5221 -3.0992 1.0925", "O -3.9450 -2.4646 3.2775", "O -1.4229 -0.6346 1.0925", "O -1.2610 -2.1842 3.2775", "O -4.1069 -0.9150 1.0925"], "static_permittivity_in_r2SCAN_xx_yy_zz": [25.7, 25.7, 28.8], "supercells": {"small": {"atoms": 80, "nearest_image_Å": 10.7}, "main": {"atoms": 160, "nearest_image_Å": 13.1, "matrix": [[-1, 1, -1], [-1, 1, 3], [3, 1, -1]], "k_point": [0.23, -0.23, -0.25]}, "large": {"atoms": 330, "nearest_image_Å": 16.1}}}, "run_times": ["search of many r²SCAN relaxations, four at a time, in the small cell, 5 runs (80 atoms): 501 to 720 s each on 16 vCPUs (AMD EPYC).", "r²SCAN relaxation, in the main cell, 6 runs: 46 to 148 s each on 8 vCPUs (AMD EPYC).", "HSE06 band edges, in the primitive cell (10 atoms): 12 s on 32 vCPUs (AMD EPYC).", "r²SCAN band edges, in the primitive cell, 2 runs (10 atoms): 6 to 11 s each on 32 vCPUs (AMD EPYC).", "HSE06 relaxation, in the main cell, 2 runs: 6 s each on one H100.", "r²SCAN relaxation, in the large cell, 2 runs: 5 to 6 s each on one H100.", "PBE0 relaxation, in the main cell, 2 runs: 6 to 9 s each on one H100.", "PBE0 band edges, in the primitive cell (10 atoms): 12 s on 32 vCPUs (AMD EPYC)."]}